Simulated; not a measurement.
{"formula": "Sr3InN3", "space_group": "P6_3/m", "property": "electronic permittivity and Born charges", "method": {"name": "HSE06 perturbation theory, with the ions held, on the structure from r²SCAN", "program": "dft", "known_error": "In our tests of HSE06 on 19 crystals without moments, the electronic permittivity was typically 2% from the measured one, and at worst 35% too low."}, "notes": ["The indices and the reflectance, at normal incidence, hold well below the gap and above the vibrations, and the polarisability is by Clausius and Mossotti's relation. A single permittivity is a mean over directions, and the single index and the reflectance follow from the mean electronic permittivity. The principal indices are listed lowest first, and the birefringence is their spread.", "Tensors have x along a and y in the plane of a and b, and a Born tensor is that of the atom at its site's listed position, with a row for each direction of the field.", "The structure's stability wasn't tested in HSE06."], "caution": "Some of these results are doubtful; see the notes after them.", "structure": {"cell": {"a": 7.791, "c": 5.442}, "sites": [["Sr", "6h", 0.3489, 0.0692, 0.25], ["In", "2c", "1/3", "2/3", 0.25], ["N", "6h", 0.0769, 0.6949, 0.25]], "relaxed_in": "r²SCAN", "starting_structure": "a calculated one from the Alexandria database"}, "values": {"electronic_permittivity": 5.92, "refractive_index": 2.43, "principal_refractive_indices": [2.185, 2.547, 2.547], "birefringence": 0.361, "reflectance_below_the_gap": 0.174, "electronic_polarisability_Å3_per_formula_unit": 21.2, "electronic_permittivity_tensor": [[6.49, 0, 0], [0, 6.49, 0], [0, 0, 4.77]], "born_charges_e": [{"site": "Sr", "mean": 2.24, "tensor": [[1.76, -0.58, 0], [-0.62, 2.65, 0], [0, 0, 2.32]]}, {"site": "In", "mean": 1.9, "tensor": [[2.77, 0.04, 0], [-0.04, 2.77, 0], [0, 0, 0.15]]}, {"site": "N", "mean": -2.88, "tensor": [[-3.29, -0.22, 0], [-0.15, -2.97, 0], [0, 0, -2.37]]}]}, "ground_state": {"method": "r²SCAN", "program": "dft", "energy_above_hull_meV_per_atom": 71, "magnetic_order": "none"}, "notes_on_the_results": {"notes": ["Where the gap without exact exchange is narrow or closed, as it is here, HSE06's electronic permittivity can be far off.", "The remaining notes are on the crystal's structure and ground state.", "At its size, the gap in r²SCAN is typically 20 to 40% too narrow, by our tests, and can be under half the real one."]}, "run_times": {"this_property": ["HSE06 single point (14 atoms, 36 k-points): 27 s on 16 vCPUs (Intel Xeon).", "HSE06 DFPT permittivity and Born charges with their ground state (14 atoms, 36 k-points, 6×6×6 k-mesh for the field's response in a reduced basis, 640-point k-mesh for the sum of the electric susceptibility, 12-point k-mesh for the exact exchange in that response): 22 min on 32 vCPUs (Intel Xeon).", "Together these used 12 vCPU-hours."]}}